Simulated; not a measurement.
{"formula": "RbTmO2", "space_group": "R-3m", "property": "point defect", "of": {"defect": "Tm on Rb's site"}, "method": {"name": "HSE06 supercell at one k-point, with the atoms held where r²SCAN left them after a search in PBEsol, and corrected for its size, with the 4f electrons of Tm held in the core, as many as Tm³⁺ has", "program": "VASP 6.6.1, with our DFT code for the band gap and the permittivities, and pydefect 0.10.1 for the correction", "known_error": "This sort of defect wasn't checked systematically, but donors' levels deeper than 0.1 eV were 0.3 eV from measured ones on average, and anion vacancies' 0.5 eV; any level at which the 4f shell of Tm gains or loses an electron is missing, and so is any charge that needs one."}, "notes": ["Charges from +2 to 0 were calculated, in a supercell of 48 atoms whose images lie 9.6 Å apart. There, at one mean-value k-point, away from Γ, VASP relaxed 14 defect structures with PBEsol, and then, with r²SCAN, the best at each charge that the defect held. A relaxation stops, often at its first step in the second functional, once it is predicted to gain under 4 meV more in the first or 8 meV in the second, and that gain is counted. One that runs out of steps may have up to 50 meV left. The size correction (after Kumagai and Oba) uses a static permittivity of 9.8 to 15.9 by axis.", "Each charge's spin was chosen at a k-point that splits degenerate levels, and in PBEsol unless another came close there, so a higher one may be the true one. Only the nearest neighbours are listed, so longer bonds may be left out.", "The remaining notes are on the crystal's structure and ground state.", "Tm is calculated as trivalent, with its 4f electrons held in the core, so their moment and levels are left out. Its PAW file is pslibrary's, regenerated with an added f projector that was set by agreement with VASP.", "Tm's empty 4f level may really lie below the conduction band, and narrow the gap.", "The gap in r²SCAN is usually too narrow, unless a real 4f level lies inside it."], "caution": "Some of these results are doubtful; see the notes after them.", "structure": {"cell": {"a": 3.413, "c": 19.455}, "sites": [["Rb", "3a", 0, 0, 0], ["Tm", "3b", 0, 0, 0.5], ["O", "6c", 0, 0, 0.2244]], "relaxed_in": "r²SCAN", "starting_structure": "a measured one from the Crystallography Open Database"}, "values": {"host_band_gap_eV": 5.16, "stable_charges": null, "transition_levels": [{"charges": "+2/+1", "above_valence_band_eV": null, "below_conduction_band_eV": null}, {"charges": "+1/0", "above_valence_band_eV": null, "below_conduction_band_eV": null}]}, "ground_state": {"method": "r²SCAN", "program": "our DFT code", "energy_above_hull_meV_per_atom": 0, "magnetic_order_without_4f_moments": "none"}, "notes_on_the_results": {"notes": ["VASP then ran HSE06 on four of the defect's structures and on the perfect cell, with the atoms held. Those are the states that were stable in r²SCAN or might become so, and the hybrid hasn't tested any other charge. The valence-band top is the perfect cell's highest level, moved by r²SCAN's step from its k-point to the true top, and the gap of 5.2 eV is HSE06's by our DFT code. The 4f electrons of Tm are held in the core, so any band edge, level or trapping that they would bring is left out.", "As the Fermi level rises through the gap, the defect's charge seems to go from +2 to +1, then 0. (+2/+1) isn't settled: at a charge of +1, the study in r²SCAN, with self-interaction taken out, traps its electron, and the hybrid binds it less than that study does, and by under 0.6 eV if at all, on a structure from that study. Whatever that state's energy, the charges +2 and 0 cross 4.71 eV above the valence-band top and 0.44 eV below the conduction-band bottom. (+1/0) isn't settled: at a charge of +1, the study in r²SCAN, with self-interaction taken out, traps its electron, and the hybrid binds it less than that study does, and by under 0.6 eV if at all, on a structure from that study. The charge of 0 may not be stable at all, since the state at a charge of +1 may lie lower. No negative state was found to be stable in the gap.", "Counting from the valence-band top, the study from r²SCAN's energies, in the same gap, has (+2/+1) at 4.24 eV; (+1/0) unsettled at 5.10 eV. That study's energy at a charge of +1 isn't plain r²SCAN's, whose self-interaction tends to spread a carrier. The trapped electron's energy is taken from its orbital, as calculated in the same structure without that carrier.", "At a charge of +2, it has 4 O at 2.12 to 2.37 Å and 5 Rb at 3.44 to 3.60 Å, where Rb had 6 O at 2.89 Å and 6 Rb at 3.41 Å (of which 1 Rb is now 3.63 Å away and 2 O are now 3.23 Å away), and lies 0.5 Å off the site, and one O atom has moved 0.8 Å towards the defect's site. At a charge of 0, with two unpaired electrons and 56% of the atoms' spin on one Tm, it has 4 O at 2.27 to 3.04 Å and 4 Rb at 3.24 to 3.54 Å, where Rb had 6 O at 2.89 Å and 6 Rb at 3.41 Å (of which 2 Rb are now 3.63 to 3.67 Å away and 2 O are now 3.12 to 3.18 Å away), and lies 0.3 Å off the site.", "With self-interaction taken out, the study in r²SCAN traps an electron 0.91 eV from the conduction-band bottom, at a charge of +1. Methods can differ by half an eV or more on such a carrier, even on one structure.", "No run was made at a negative charge, since the search stops where PBEsol shows no level of the defect's own for more electrons, so such a state isn't ruled out.", "These further numbers aren't settled. A state at a charge of +1 isn't counted, since a carrier is bound less than in r²SCAN with its self-interaction taken out. If it is counted, then by HSE06's own states, at +2, +1 and 0, (+2/+1) lies 0.58 eV below the conduction-band bottom, and (+1/0) lies 0.31 eV below the conduction-band bottom.", "In r²SCAN another spin lay about as low at a charge of 0. The hybrid wasn't run with that spin, so such a charge may be more stable than it seems here.", "HSE06 often makes so wide a gap too narrow, by a few tenths of an eV or, in the widest, by over 2 eV, so levels may lie further from one edge or both than is given, and one just inside the true gap may be missed.", "Another form of this crystal is 2 meV per atom lower, so this one may be unstable to a distortion that this supercell can't hold."]}, "run_times": {"this_property": ["Our DFT code, r²SCAN single point (4 atoms, 196 k-points): 5 s on 4 vCPUs (Intel Xeon).", "Our DFT code, HSE06 single point with band energies (4 atoms, 100 k-points, bands at 1 k-point): 30 s on 16 vCPUs (Intel Xeon).", "Our DFT code, r²SCAN single point with band energies (4 atoms, 432 k-points, bands at 4 k-points): 6 s on 4 vCPUs (Intel Xeon).", "Our DFT code, r²SCAN DFPT Γ-point phonons, permittivity and Born charges with their ground state (4 atoms, 196 k-points, 256-point k-mesh for the field's response in a reduced basis, 672-point k-mesh for the sum of the electric susceptibility): 2.7 min on 4 vCPUs (Intel Xeon).", "pydefect, finite-size charge corrections, 24 runs: 2 to 6 s each on 4 vCPUs, summing to 78 s.", "Its runs, timed or not, include those on the perfect crystal, and the semilocal search for the defect's structures."]}}